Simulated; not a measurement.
{"formula": "RbHgZnCl5", "space_group": "C2/c", "property": "orbital make-up of the electronic states", "method": {"name": "r²SCAN+rVV10, with Löwdin's projections of the states", "program": "our DFT code", "known_error": "In our tests on 61 crystals, our DFT code and VASP agreed within 0.05 eV on a centre and 1 point on a share nine times in ten, but another choice of orbitals often changes a share by 10 to 60% of itself, and typically moves a centre by 0.1 eV, or by 0.3 for an early metal's d and 0.7 for a metal's p."}, "notes": ["Our DFT code projects the states on free atoms' orbitals, made orthogonal by Löwdin's method, and our own script averages over energy, so counts and shares are approximate.", "A shell's centre is the mean energy of the middle 80% of its filled states, over all its element's atoms, and its marks are the means around their 10% and 90% points. Its count includes its share of the bonds, so a formally empty shell has one too.", "In our tests against measurement (in arXiv:1505.05245 and arXiv:2007.11150), r²SCAN put the d states of Zn and Cd 1.6 to 3.2 eV too high.", "Energies are from the valence-band top, and states are counted down to −17 eV. A shell may have gaps between its marks, so its centre is a mean and needn't be a level. Weight in a distant band can pull a mark far out, and the centre too.", "The shares of the highest filled and the lowest empty state are means over any states that are degenerate with them. Those within 0.3 eV can differ, since a flatter band nearby can outweigh that state.", "These states are calculated without spin–orbit coupling, which would split Hg 5d and Rb 4p.", "The remaining notes are on the crystal's structure and ground state.", "The gap of a halide in r²SCAN+rVV10 is typically 25 to 35% too narrow, by our tests."], "caution": "Some of these results are doubtful; see the notes after them.", "structure": {"cell": {"a": 8.811, "b": 12.048, "c": 8.98, "beta": 111.73}, "sites": [["Rb", "4e", 0, 0.3569, 0.25], ["Hg", "4a", 0, 0, 0], ["Zn", "4e", 0, 0.6862, 0.25], ["Cl", "4e", 0, 0.087, 0.25], ["Cl", "8f", 0.1206, 0.2087, 0.6168], ["Cl", "8f", 0.1789, 0.421, 0.9463]], "relaxed_in": "r²SCAN+rVV10", "starting_structure": "a calculated one from the Alexandria database"}, "values": {"filled_shells": {"Rb 4p": {"electrons_per_atom": 6.0, "centre_eV": -8.46, "lower_mark_eV": -8.5, "upper_mark_eV": -8.4}, "Hg 5d": {"electrons_per_atom": 10.0, "centre_eV": -5.21, "lower_mark_eV": -5.9, "upper_mark_eV": -3.5}, "Zn 3d": {"electrons_per_atom": 10.0, "centre_eV": -4.94, "lower_mark_eV": -5.2, "upper_mark_eV": -3.6}, "Cl 3p": {"electrons_per_atom": 5.7, "centre_eV": -1.51, "lower_mark_eV": -4.1, "upper_mark_eV": -0.5}}, "shares_within_0.3_eV_of_the_valence_band_top_percent": {"Cl 3p": 84, "Hg 5d": 12, "Zn 3d": 2, "the rest": 2}, "shares_within_0.3_eV_of_the_conduction_band_bottom_percent": {"Cl 3p": 27, "the rest": 72}, "shares_of_the_highest_filled_state_percent": {"Cl 3p": 81, "Hg 5d": 15, "Zn 3d": 1, "the rest": 3}, "shares_of_the_lowest_empty_state_percent": {"Cl 3p": 24, "the rest": 76}}, "ground_state": {"method": "r²SCAN+rVV10", "program": "our DFT code", "energy_above_hull_meV_per_atom": 19, "magnetic_order": "none"}, "notes_on_the_results": {"notes": ["The highest energy at which Rb 4p holds most of the states is −8.42 eV, and the next band begins 1.60 eV above that.", "The rest of the states lies in shells that aren't named, such as most elements' outer s, or in no orbital, as between the atoms. At the conduction-band bottom it is so large that the named shells are a poor description. Most metals' empty p shells aren't projected on, so their neighbours' counts and shares take in part of that weight."]}, "run_times": {"this_property": ["Our DFT code, r²SCAN+rVV10 single point with density of states (16 atoms, 48 k-points, 448-point k-mesh for the density of states): 21 s on 16 vCPUs (AMD EPYC)."]}}